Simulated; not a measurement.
{"formula": "BSb", "space_group": "F-43m", "property": "an insulator's quasiparticle gap, with spin–orbit coupling", "method": {"name": "G₀W₀ with spin–orbit coupling, starting from the crystal as relaxed in r²SCAN", "program": "dft", "run_in": "G₀W₀ with spin–orbit coupling", "as_run": ["G₀W₀ from r²SCAN, by the DFT code, on the structure that r²SCAN relaxed in the DFT code, with the screening's full dependence on frequency and without phonons. Each band edge is then moved as spin–orbit coupling moves it in r²SCAN."], "by_quantity": ["band gap, least direct gap: G₀W₀ from r²SCAN, plus r²SCAN's shift by spin–orbit coupling"], "in_general": "One step of many-body perturbation theory corrects the band edges, usually r²SCAN's. With elements beyond Ni, each then moves as spin–orbit coupling moves it in r²SCAN. Excitons and phonons are left out. On 23 heavy-atom crystals it missed measured gaps by 0.2 eV on average and 0.9 at worst, mostly too wide. Beyond those, CsF's was 0.8 too narrow. Copper's filled d levels make gaps about 1 eV too narrow, probably partly because our basis is incomplete. The DFT code calculates the quasiparticle levels, and r²SCAN's with and without the coupling. Our own scripts extrapolate the first in plane waves and k-points, interpolate them onto the crystal's denser bands, and add the coupling's effect.", "caveats": ["No parameter was fitted to measurement, but r²SCAN is G₀W₀'s usual start here because it came nearest to measured gaps in tests, which may have included this crystal."]}, "notes": ["G₀W₀ from r²SCAN, by the DFT code, on the structure that r²SCAN relaxed in the DFT code, with the screening's full dependence on frequency and without phonons. Each band edge is then moved as spin–orbit coupling moves it in r²SCAN."], "structure": {"cell": {"a": 5.248}, "sites": [["B", "4a", 0, 0, 0], ["Sb", "4c", 0.25, 0.25, 0.25]], "relaxed_in": "r²SCAN", "starting_structure": "a calculated one from the Materials Project"}, "values": {"band_gap_by_G₀W₀_plus_r²SCAN's_shift_by_spin–orbit_coupling_in_eV": 1.22, "least_direct_gap_by_G₀W₀_plus_r²SCAN's_shift_by_spin–orbit_coupling_in_eV": 3.09, "excess_of_the_least_direct_gap_over_the_band_gap_by_G₀W₀_plus_r²SCAN's_shift_by_spin–orbit_coupling_in_eV": 1.87}, "notes_on_the_results": {"notes": ["Band gap in G₀W₀, with spin–orbit coupling: 1.22 eV, indirect, from Γ to X. The least direct gap is 3.09 eV, at Γ. Without the coupling the band gap is 1.31 eV. The steps and the error that follow are of that gap.", "In r²SCAN, G₀W₀'s two edge states lie 0.86 eV apart. With bare exact exchange in place of r²SCAN's exchange and correlation they would lie 5.4 eV apart, so screening takes back 4.1 eV. The quasiparticles' weights Z are 0.79 at the top and 0.81 at the bottom.", "Convergence: 512 k-points, with the screening and the empty bands cut off at 100 eV, give an unconverged 1.14 eV. Extrapolating the mesh, from 128 and 512 points, changes that by +0.01 eV. Extrapolating the basis, by runs with harder PAW files and cutoffs of up to 600 eV on a coarser mesh, changes it by +0.16 eV. The numerical error is about ±0.05 eV, mostly from the basis."], "on_the_method": {"caveats": ["The numerical error is about ±0.05 eV, mostly from the basis."], "uncertainty_of_the_calculation": {"band gap": "0.05 eV"}}}, "run_times": {"this_calculation": ["G₀W₀@r²SCAN quasiparticle energies with their ground state, 6 runs (2 atoms): from 6 s (16 k-points, 91 bands, 100 eV screening cutoff) to 69 s (16 k-points, 1,218 bands, 600 eV screening cutoff) on 4 vCPUs (Intel Xeon), summing to 2.6 min.", "r²SCAN single point with band energies, 2 runs (2 atoms, 9×9×9 k-mesh): 13 s (bands at 1 k-point) and 14 s (bands at 25 k-points) on 4 vCPUs (Intel Xeon).", "r²SCAN+SOC single point with band energies (2 atoms, 432 k-points, with a search for the band edges over many further k-points): 21 s on 4 vCPUs (Intel Xeon).", "Together these used 14 vCPU-minutes."]}}